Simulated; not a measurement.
{"formula": "Fe14ZnGe", "space_group": "Cmmm", "property": "orbital make-up of the electronic states", "method": {"name": "r²SCAN, with Löwdin's projections of the states", "program": "our DFT code", "known_error": "In our tests on 61 crystals, our DFT code and VASP agreed within 0.05 eV on a centre and 1 point on a share nine times in ten, but another choice of orbitals often changes a share by 10 to 60% of itself, and typically moves a centre by 0.1 eV, or by 0.3 for an early metal's d and 0.7 for a metal's p."}, "notes": ["Our DFT code projects the states on free atoms' orbitals, made orthogonal by Löwdin's method, and our own script averages over energy, so counts and shares are approximate.", "A shell's centre is the mean energy of the middle 80% of its filled states, over all its element's atoms, and its marks are the means around their 10% and 90% points. Its count includes its share of the bonds, so a formally empty shell has one too.", "In our tests against measurement (in arXiv:1505.05245 and arXiv:2007.11150), r²SCAN put the d states of Zn and Cd 1.6 to 3.2 eV too high.", "Energies are from the Fermi level, and states are counted down to −12 eV, or −17 for Zn 3d, Ge 4s and Ge 4p. A shell may have gaps between its marks, so its centre is a mean and needn't be a level. Weight in a distant band can pull a mark far out, and the centre too.", "Densities of states are of both spins, and are converged to about 5%, except beside narrow peaks and in dips. Those at the Fermi level are averaged over about 0.1 eV, so beside a steep edge they take in its tail.", "The rest of the states lies in shells that aren't named, such as most elements' outer s, or in no orbital, as between the atoms. Most metals' empty p shells aren't projected on, so their neighbours' counts and shares take in part of that weight.", "The remaining notes are on the crystal's structure and ground state.", "r²SCAN puts the magnetic metals Cr, Fe and Co too low in energy beside many of their compounds, so one that has been made can seem unstable, most of all where that element is among its competing phases.", "r²SCAN can give a metal moments that are too large, or that the real one lacks, and can choose the wrong order."], "structure": {"cell": {"a": 5.956, "b": 8.016, "c": 8.01}, "sites": [["Fe", "2a", 0, 0, 0], ["Fe", "2b", 0.5, 0, 0], ["Fe", "4e", 0.25, 0.25, 0], ["Fe", "4f", 0.25, 0.25, 0.5], ["Fe", "8n", 0, 0.2493, 0.2532], ["Fe", "8o", 0.2513, 0, 0.2452], ["Zn", "2c", 0.5, 0, 0.5], ["Ge", "2d", 0, 0, 0.5]], "relaxed_in": "r²SCAN", "starting_structure": "a calculated one from the Alexandria database"}, "values": {"filled_shells": {"Fe 3d": {"electrons_per_atom": 6.8, "centre_eV": -2.47, "lower_mark_eV": -4.5, "upper_mark_eV": -0.8}, "Zn 3d": {"electrons_per_atom": 9.9, "centre_eV": -7.64, "lower_mark_eV": -7.8, "upper_mark_eV": -7.1}, "Ge 4s": {"electrons_per_atom": 1.5, "centre_eV": -9.92, "lower_mark_eV": -11.3, "upper_mark_eV": -4.0}, "Ge 4p": {"electrons_per_atom": 3.5, "centre_eV": -4.54, "lower_mark_eV": -7.3, "upper_mark_eV": -1.3}}, "states_at_the_fermi_level_per_eV_per_atom": 0.47, "mean_states_per_eV_per_atom_in_ranges_from_the_fermi_level": {"−1.5 to 0 eV": 1.19, "−0.3 to 0 eV": 0.64, "0 to 0.3 eV": 0.53, "0 to 1.5 eV": 0.52}, "shares_at_the_fermi_level_percent": {"Fe 3d": 79, "Ge 4p": 3, "Ge 4s": 1, "the rest": 17}, "states_at_the_fermi_level_per_eV_per_atom_of_its_element": {"Fe 3d": 0.43, "Zn 3d": 0.013, "Ge 4s": 0.046, "Ge 4p": 0.23}}, "ground_state": {"method": "r²SCAN", "program": "our DFT code", "energy_above_hull_meV_per_atom": 23, "magnetic_order": "ferromagnetic"}, "notes_on_the_results": {"notes": ["Within 1.5 eV of the Fermi level the density of states, per eV and atom and averaged over about 0.1 eV, is highest (1.69) at −1.40 eV. Within 1.5 eV of the Fermi level it is lowest (0.43) at +0.55 eV."]}, "run_times": {"this_property": ["Our DFT code, r²SCAN single point with density of states (16 atoms, 320 k-points, 1,568-point k-mesh for the density of states, spin-polarised): 2.6 min on 16 vCPUs (AMD EPYC)."]}}